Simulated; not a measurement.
{"formula": "TaV2", "space_group": "Fd-3m", "property": "the elastic constants, and the bulk, shear and Young's moduli", "method": {"name": "small strains, starting from the crystal as relaxed in r²SCAN+D4", "program": "our DFT code", "run_in": "r²SCAN+D4", "as_run": ["Our DFT code strained the relaxed crystal, in r²SCAN+D4."], "in_general": "The cell is strained slightly along each independent direction, its atoms are relaxed, and the elastic constants are read from the stresses, in the ground state's own method and magnetic order. The moduli are Hill's means for a dense polycrystal at 0 K. They say how a perfect crystal gives at first, and nothing of when it yields or breaks. Our DFT code, VASP or ABINIT gives the forces and stresses, and our own scripts fit the constants to them. Outside our DFT code they also relax the atoms, and they correct VASP's stress for its cutoff."}, "notes": ["Our DFT code strained the relaxed crystal, in r²SCAN+D4."], "values": {"bulk_modulus_in_GPa": 211, "shear_modulus_in_GPa": 33, "Young's_modulus_in_GPa": 93}, "structure": {"origin_choice": 2, "cell": {"a": 7.088}, "sites": [["Ta", "8a", 0.125, 0.125, 0.125], ["V", "16d", 0.5, 0.5, 0.5]], "relaxed_in": "r²SCAN+D4", "starting_structure": "a measured one from the Crystallography Open Database"}, "notes_on_the_results": {"notes": ["Elastic constants in GPa (atoms relaxed under strains of about 2%): C₁₁ = 271, C₁₂ = 181, C₄₄ = 26.3.", "A polycrystal, by Hill's mean: bulk modulus 211 GPa, shear modulus 32.7 GPa, Young's modulus 93.3 GPa, Poisson's ratio 0.43.", "A scan of these strained cells with the program dftd4 found no sharp step in D4."]}, "run_times": {"this_calculation": ["Our DFT code, r²SCAN+D4 relaxation in a fixed cell for the elastic constants, 3 runs (6 atoms, 14×14×14 k-mesh): from 6 s (1 step) to 67 s (3 steps) on 16 vCPUs (Intel Xeon), summing to 1.8 min.", "dftd4, D4 dispersion coefficients under strain (6 atoms): 1 s on 4 vCPUs (Intel Xeon).", "Together these used 29 vCPU-minutes."]}}